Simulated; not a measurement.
{"step": "SiCl* + H* → HCl* + Si*", "face": "Mo₅Si₃(110)", "about": "Part of a network of reactions for the thermal atomic layer deposition of Mo5Si3 on itself. The slab was cut from the crystal at rev-vdW-DF2's lattice (a = 9.661, c = 4.905 Å), and is 6.8 Å thick, with its lowest 39% of atoms held and Si outermost. In rev-vdW-DF2 it had the lowest surface energy of 18 endings of 3 low-index faces that aren't polar, each in its smallest cell, at chemical potentials midway between those of the film's equilibria with its two neighbouring solids. In rev-vdW-DF2's tests of this slab with Cl, CO and an adatom, a finer k-mesh than the energies' moved an energy of adsorption by up to 0.01 eV (0.7%), a wider cell (where the site was the same) by 0.010 eV (0.5%), and more held layers by 0.11 eV (5.8%), where the percentages are of those energies' mean size.", "method": "Plane-wave PAW DFT in our DFT code. rev-vdW-DF2 made the structures and vibrations, from starts that learned potentials proposed, and r²SCAN+rVV10, optB88-vdW and RPBE are single points on those structures. optB88-vdW is close kin to rev-vdW-DF2, so their agreement shows little, and RPBE has no dispersion, so it binds large fragments too weakly. A star marks what is adsorbed. Each fragment is alone in its cell on a clean face, where a film that grows is crowded and rough. Energies are electronic, with no zero-point energy unless they say so. The slab is Mo30Si24, with its lowest 21 atoms held, in a cell of 1.01 nm² by 22.5 Å, with a dipole correction. Its k-mesh is 2×2 shifted for structures and 3×3 for energies, which are extrapolated from a Gaussian smearing of 0.2 eV. Each energy had a search for lower electronic states. rev-vdW-DF2's also tested for a magnet, and the other methods have spin only where it found one. Wavenumbers are with the slab held still, so by the reduced mass the stretch of a bond to one of its atoms is too low, by up to about half where that atom is much the lighter. Reactants and products are each at their lowest found, and apart, from runs that aren't among those timed here. Atoms count as bonded within 1.22 times the sum of their covalent radii plus 0.1 Å, and hollows of different stacking aren't told apart.", "search": "The learned potential PET-MAD began 18 scans and 40 guesses with the bonds half made, and refined the lowest, which it also tried at 24 other places. Another learned potential climbed from 32 copies of the lowest tops. DFT tried 2 of the lowest paths, and a lower one may exist. Moves between sites and conformers are taken to be faster than the step. One calculator jumped between all these structures, which is the likely cause of any warning on its trajectory's energy.", "known_errors": ["Against 15 barriers of small molecules on Ru, Rh, Ir and NiAl, derived from measurements (three are those of functionals that match molecular beams, one of them RPBE), the mean absolute error was 0.41 eV (46% of the mean size) in rev-vdW-DF2, 0.50 (55%) in r²SCAN+rVV10, 0.35 (39%) in optB88-vdW and 0.16 (18%) in RPBE. On average rev-vdW-DF2 put the 7 from the gas 0.56 eV (77%) too low, the 5 splittings on the surface 0.29 eV (31%) too low and the 3 recombinations 0.28 eV (22%) too high. In rev-vdW-DF2, 29 differences between them of over 0.2 eV (0.87 on average) were 58% off, and 86% had the right sign. So rev-vdW-DF2 missed our pass mark (0.2 eV and 25%, with differences under 50% off and 85% right in sign). RPBE met it. Trends between faces are barely tested. No measured case had a halogen, a precursor or a large ligand, or was on Mo or a silicide.", "A random 162 steps were searched again on PET-MAD alone, about three times as hard and from another seed. In rev-vdW-DF2 its top was over 0.1 eV lower (about 14% of a typical barrier) in 24, and that much higher in 11. Only 10 of the lower ones were converged saddles that lead to the products, and those were at most 0.5 eV lower.", "As a test of the program alone, VASP made r²SCAN+rVV10 single points on the same structures for 1099 steps of smaller fragments without spin. Its barriers differed from our DFT code's by a mean 0.004 eV (0.6% of their mean size), and by at most 0.03."], "outcome": "The top is a saddle that was converged on DFT's forces, with a negative curvature along its mode. DFT relaxations from its two sides gave the structures before and after it. Those could stop at 0.05 eV/Å, so either may be a shelf and no true minimum.", "top_above_the_reactants_eV": {"rev-vdW-DF2": 2.0, "r²SCAN+rVV10": 2.27, "optB88-vdW": 2.03, "RPBE": 2.16, "range": "0.27 eV, 13% of their mean size (0.27 eV without RPBE)"}, "reaction_energy_eV": {"rev-vdW-DF2": 1.77, "r²SCAN+rVV10": 1.92, "optB88-vdW": 1.82, "RPBE": 1.61, "range": "0.31 eV, 17% of their mean size (0.15 eV without RPBE)", "signs": "agree"}, "rates": {"about": "By transition-state theory, at kT/h over the highest in free energy of the top and the two sides, with no tunnelling, diffusion or count of equivalent paths. Where two fragments meet, a constant is per site, and is to be multiplied by both coverages. The adsorbate's atoms vibrate harmonically on a rigid slab, with imaginary modes and those under 50 cm⁻¹ raised to that, which understates the entropy of what is loosely bound.", "°C": [200, 300, 400], "forward": {"rev-vdW-DF2_zero_point_change_to_the_top_eV": -0.12, "rev-vdW-DF2_prefactor_over_the_top_at_300_°C_per_s": "1.4e+13", "log10_rate_constant_per_s": {"rev-vdW-DF2": [-7.0, -3.4, -0.8], "r²SCAN+rVV10": [-9.9, -5.8, -2.9], "optB88-vdW": [-7.3, -3.6, -1.1], "RPBE": [-8.7, -4.8, -2.0], "range": [2.9, 2.4, 2.1], "range_without_RPBE": [2.9, 2.4, 2.1]}}, "backward": {"rev-vdW-DF2_zero_point_change_to_the_top_eV": -0.09, "rev-vdW-DF2_prefactor_over_the_top_at_300_°C_per_s": "7.6e+11", "log10_rate_constant_per_s": {"rev-vdW-DF2": [10.3, 10.6, 10.8], "r²SCAN+rVV10": [9.0, 9.5, 9.9], "optB88-vdW": [10.6, 10.8, 11.0], "RPBE": [6.9, 7.8, 8.4], "range": [3.7, 3.0, 2.6], "range_without_RPBE": [1.6, 1.3, 1.1]}}}, "in_rev-vdW-DF2": {"apart": {"SiCl*": "Si to 2 Mo and 1 Si", "H*": "H to 2 Mo", "HCl*": "no bond to the slab", "Si*": "Si to 3 Mo and 3 Si"}, "along_the_path": {"before": {"eV_against_the_top_on_the_structures_mesh": -1.98, "parting_Si1–Cl2_Å": 2.06, "forming_Cl2–H3_Å": 4.19, "bonded": "Si to 2 Mo and 1 Si; H to 2 Mo"}, "top": {"eV_against_the_top_on_the_structures_mesh": 0.0, "parting_Si1–Cl2_Å": 2.66, "forming_Cl2–H3_Å": 1.5, "bonded": "Si to 2 Mo and 1 Si"}, "after": {"eV_against_the_top_on_the_structures_mesh": -0.14, "parting_Si1–Cl2_Å": 3.55, "forming_Cl2–H3_Å": 1.32, "bonded": "Si to 2 Mo"}}, "at_the_top": {"bonds_to_the_slab_Å": {"Si1–Mo(s)": [2.46, 2.46], "Si1–Si(s)": [2.82]}, "own_bonds_Å": {"Si1–Cl2": 2.66, "Cl2–H3": 1.5}, "bader_charge_e": -0.12, "bader_charges_e": {"Si1": 0.15, "Cl2": -0.42, "H3": 0.14}, "work_function_eV": {"clean": 4.92, "with_it": 4.98}, "d_band_centre_of_the_bonded_atoms_when_clean_eV": -0.32, "largest_move_of_a_slab_atom_Å": 0.17, "wavenumbers_cm-1": "423i 59 63 120 241 267 424 533 574", "structure_Å": "Si1 0.00 0.00 1.05; Cl2 1.77 -1.65 2.16; H3 2.38 -2.21 0.90; Si(s) 1.41 -1.31 -1.02; Mo(s) 0.63 1.39 -0.88; Mo(s) -1.34 -0.73 -0.88"}}, "run_times": ["a search for a fragment's poses with the learned potential PET-MAD (56 atoms): 152 s on 16 vCPUs (AMD EPYC).", "a search for a step's saddles with the learned potential PET-MAD (57 atoms): 1,591 s on 16 vCPUs (AMD EPYC).", "rev-vdW-DF2 search for a saddle and its ends in our DFT code, with the learned potential PET-MAD choosing the steps (57 atoms): 335 s on 16 vCPUs (Intel Xeon).", "rev-vdW-DF2 relaxation of a slab in our DFT code (54 atoms): 20 s on 16 vCPUs (AMD EPYC).", "rev-vdW-DF2 single point on a slab in our DFT code, with a search for lower electronic states, 3 runs (54 to 57 atoms): 14 to 337 s each on 16 vCPUs (AMD EPYC, Intel Xeon).", "r²SCAN+rVV10 single point on a slab in our DFT code, with a search for lower electronic states, 2 runs (54 to 57 atoms): 105 to 148 s each on 16 vCPUs (Intel Xeon).", "optB88-vdW single point on a slab in our DFT code, with a search for lower electronic states, 2 runs (54 to 57 atoms): 19 to 53 s each on 16 vCPUs (AMD EPYC, Intel Xeon).", "RPBE single point on a slab in our DFT code, with a search for lower electronic states, 2 runs (54 to 57 atoms): 16 to 58 s each on 16 vCPUs (AMD EPYC, Intel Xeon).", "searches for saddles and their ends with a learned potential, and not DFT (57 atoms): 34 s on one shared H100.", "rev-vdW-DF2 force constants of an adsorbate by finite differences in our DFT code (57 atoms): 161 s on 16 vCPUs (Intel Xeon)."]}